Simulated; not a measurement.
{"material": "amorphous Sc₁O₁.₀₉N₀.₂₇ on SiGe", "family": "amorphous insulators on silicon, germanium and other cubic channels", "design": {"channel": "SiGe", "host": "Sc", "guest": null, "share": 0.3, "nitrogen": 0.2}, "what": "one periodic stack of amorphous Sc₁O₁.₀₉N₀.₂₇ and SiGe(001), with two interfaces", "formula": "Sc54Ge44N18O70Si44", "method": "A stack is periodic, with two abrupt interfaces on SiGe(001), and has no native oxide, interlayer, hydrogen or fixed charge. The insulator has just enough extra anions to take the electrons of the faces' cut bonds. The channel is an unstrained, ordered cell of eight atoms, and not a random alloy. The insulator was melted and quenched between the faces by the learned potential PET-MAD, with every mass set to 25 u, under restraints that keep the channel whole, its back bonds free of anions, the anions apart and the film unpolarised. Then r²SCAN relaxed it for up to about eight steps at one k-point, with the channel's inner planes held, and lined up the two sides by the potentials at their atoms. The insulator's edges are medians over 6 cells of the glass alone, which PET-MAD quenched and r²SCAN relaxed. They are from PBE0 with 1/ε∞ of exact exchange, in one snapshot of PET-MAD's zero-point and 300 K vibrations. The channel's edges are HSE06's at r²SCAN's lattice, with the valence edge raised as spin–orbit coupling raises r²SCAN's. The code is our DFT code, but for the channel's lattice and spin–orbit shift and the glass's ε∞, which are VASP's.", "check_against_measurements": {"summary": "This method failed its check, against internal photoemission from one group on 12 channels and photoemission from seven groups on silicon. Between channels, a change in the insulator's conduction edge over the channel's valence edge was 0.68 eV off (root mean square), where 0.5 was allowed and predicting no change gives 0.70. A change of insulator was 0.69 eV off for electrons, against 0.64, and 0.87 for holes, against 0.92. Without silica, both were about twice as far off as predicting no change. Against internal photoemission, the conduction edges of insulators other than silica lay 0.5 eV too low on silicon, on average, and 0.5 eV too high on germanium. Barriers for holes were 0.7 eV too high on average, and Al₂O₃'s and HfO₂'s on silicon 0.9 to 2.3 eV too high. Nine of the alloy channels weren't compared, SiGe among them. The channel's gap, which the barrier for electrons subtracts, is unchecked, as are the density, the permittivity and the bonds.", "properties": {}}, "caveats": ["The potential feels no long-range field, and it sets where the ions near the interface end up, and so the interface's dipole. Melting eight pairs again in r²SCAN moved their mean barriers by up to 0.7 eV, and the standard errors leave that out.", "A stack has a gap if r²SCAN gives it over 0.3 eV at its one k-point. The others are averaged in, and the mean is unsound if they are the majority.", "By our own rule, a cell is partly crystallised if its cations' strongest Bragg peak is over half a perfect crystal's. Glassy ones have 0.15 to 0.4 of it, and some lie between.", "The hybrid's gaps of these glasses can miss those of real films by about 2 eV either way. Silica's is 9.9 eV against a measured 8.9 (Afanas'ev and Stesmans, 2000)."], "this_stack": {"electron_barrier_ev": 1.893, "hole_barrier_ev": 1.486, "r2scan_gap_at_one_k_point_ev": 0.08}, "mean_of_all_stacks": {"electron_barrier_ev": 1.619, "hole_barrier_ev": 1.759, "percent_with_a_gap": 70.0}, "partly_crystallised": false, "strongest_bragg_peak_of_the_cations": 0.424, "mean_atom_of_the_channel_faces": {"bonds_to_insulator_anions": 1.938, "bonds_to_insulator_cations": 0.062, "bonds_along_the_face": 0.0, "share_with_under_four_bonds": 0.062}, "largest_force_left_ev_angstrom": 0.074, "quench_ps": 14.1, "structure_from_learned_potential": {"lattice_angstrom": [[11.106, 0.0, 0.0], [0.0, 11.106, 0.0], [0.0, 0.0, 31.844]], "sites_fractional": [["Si", 0.0085, 0.0162, 0.4467], ["Ge", 0.2317, 0.2306, 0.4332], ["Si", 0.038, 0.5187, 0.446], ["Ge", 0.2305, 0.738, 0.4384], ["Si", 0.535, 0.0147, 0.4429], ["Ge", 0.7347, 0.2393, 0.4334], ["Si", 0.5181, 0.5108, 0.4415], ["Ge", 0.7416, 0.7337, 0.4366], ["Si", 0.1188, 0.3801, 0.3942], ["Ge", 0.3904, 0.1174, 0.3962], ["Si", 0.1121, 0.879, 0.3974], ["Ge", 0.3806, 0.6248, 0.3968], ["Si", 0.6151, 0.3773, 0.3925], ["Ge", 0.8838, 0.1216, 0.3945], ["Si", 0.6225, 0.8745, 0.3944], ["Ge", 0.8895, 0.6138, 0.3974], ["Si", 0.0022, 0.2512, 0.35], ["Ge", 0.2469, 0.9987, 0.3522], ["Si", 0.0008, 0.7493, 0.3513], ["Ge", 0.2499, 0.5015, 0.3509], ["Si", 0.4994, 0.2491, 0.3493], ["Ge", 0.7495, 0.9996, 0.3504], ["Si", 0.502, 0.7493, 0.3505], ["Ge", 0.7505, 0.5006, 0.3508], ["Si", 0.1223, 0.125, 0.3052], ["Ge", 0.3778, 0.375, 0.3052], ["Si", 0.1223, 0.625, 0.3052], ["Ge", 0.3778, 0.875, 0.3052], ["Si", 0.6223, 0.125, 0.3052], ["Ge", 0.8778, 0.375, 0.3052], ["Si", 0.6223, 0.625, 0.3052], ["Ge", 0.8778, 0.875, 0.3052], ["Si", 0.0027, 0.0, 0.2616], ["Ge", 0.2472, 0.25, 0.2616], ["Si", 0.0027, 0.5, 0.2616], ["Ge", 0.2472, 0.75, 0.2616], ["Si", 0.5027, 0.0, 0.2616], ["Ge", 0.7472, 0.25, 0.2616], ["Si", 0.5027, 0.5, 0.2616], ["Ge", 0.7472, 0.75, 0.2616], ["Si", 0.1223, 0.375, 0.218], ["Ge", 0.3778, 0.125, 0.218], ["Si", 0.1223, 0.875, 0.218], ["Ge", 0.3778, 0.625, 0.218], ["Si", 0.6223, 0.375, 0.218], ["Ge", 0.8778, 0.125, 0.218], ["Si", 0.6223, 0.875, 0.218], ["Ge", 0.8778, 0.625, 0.218], ["Si", 0.0027, 0.25, 0.1744], ["Ge", 0.2472, 0.0, 0.1744], ["Si", 0.0027, 0.75, 0.1744], ["Ge", 0.2472, 0.5, 0.1744], ["Si", 0.5027, 0.25, 0.1744], ["Ge", 0.7472, 0.0, 0.1744], ["Si", 0.5027, 0.75, 0.1744], ["Ge", 0.7472, 0.5, 0.1744], ["Si", 0.1223, 0.125, 0.1308], ["Ge", 0.3778, 0.375, 0.1308], ["Si", 0.1223, 0.625, 0.1308], ["Ge", 0.3778, 0.875, 0.1308], ["Si", 0.6223, 0.125, 0.1308], ["Ge", 0.8778, 0.375, 0.1308], ["Si", 0.6223, 0.625, 0.1308], ["Ge", 0.8778, 0.875, 0.1308], ["Si", 0.0034, 0.0001, 0.0859], ["Ge", 0.2473, 0.2491, 0.0856], ["Si", 0.0052, 0.5024, 0.0849], ["Ge", 0.2438, 0.7461, 0.0852], ["Si", 0.5054, 0.0011, 0.0874], ["Ge", 0.7471, 0.2489, 0.0857], ["Si", 0.499, 0.5024, 0.0877], ["Ge", 0.747, 0.7527, 0.0875], ["Si", 0.1297, 0.3792, 0.041], ["Ge", 0.3861, 0.1258, 0.043], ["Si", 0.1202, 0.8732, 0.0403], ["Ge", 0.3723, 0.617, 0.0421], ["Si", 0.616, 0.3784, 0.0443], ["Ge", 0.8708, 0.1158, 0.0423], ["Si", 0.6308, 0.8848, 0.0439], ["Ge", 0.88, 0.6367, 0.0423], ["Si", 0.9993, 0.2488, 0.0046], ["Ge", 0.2823, 0.97, 0.9991], ["Si", 0.9746, 0.7789, 0.9944], ["Ge", 0.2796, 0.4736, 0.9879], ["Si", 0.4935, 0.263, 0.9981], ["Ge", 0.7506, 0.9953, 0.9887], ["Si", 0.5004, 0.7549, 0.0074], ["Ge", 0.7194, 0.534, 0.0029], ["O", 0.2492, 0.9933, 0.9448], ["Sc", 0.2923, 0.4671, 0.7731], ["N", 0.3543, 0.6864, 0.6558], ["Sc", 0.3486, 0.0821, 0.7603], ["Sc", 0.114, 0.3529, 0.856], ["O", 0.6315, 0.8977, 0.7941], ["N", 0.4768, 0.9882, 0.8822], ["Sc", 0.882, 0.8457, 0.5342], ["O", 0.0057, 0.4889, 0.8883], ["O", 0.8703, 0.6377, 0.6396], ["O", 0.506, 0.4976, 0.8873], ["O", 0.6871, 0.078, 0.7331], ["Sc", 0.6215, 0.3566, 0.5218], ["N", 0.9857, 0.087, 0.7271], ["O", 0.5124, 0.773, 0.5548], ["Sc", 0.309, 0.1192, 0.6014], ["Sc", 0.0206, 0.5974, 0.6086], ["Sc", 0.1871, 0.6784, 0.5265], ["Sc", 0.8509, 0.3816, 0.7894], ["O", 0.2432, 0.1897, 0.8064], ["N", 0.7756, 0.7728, 0.4901], ["Sc", 0.3994, 0.6559, 0.5932], ["Sc", 0.0666, 0.6459, 0.7722], ["N", 0.1329, 0.4079, 0.7481], ["O", 0.1052, 0.4692, 0.6489], ["O", 0.9856, 0.2696, 0.8165], ["Sc", 0.6096, 0.3878, 0.8462], ["O", 0.2281, 0.0236, 0.552], ["Sc", 0.3967, 0.8632, 0.6692], ["Sc", 0.5942, 0.1126, 0.9083], ["Sc", 0.621, 0.8945, 0.5908], ["Sc", 0.2132, 0.5983, 0.6857], ["N", 0.2417, 0.7615, 0.8779], ["Sc", 0.8087, 0.1213, 0.5156], ["O", 0.9505, 0.5389, 0.8015], ["O", 0.0341, 0.735, 0.5594], ["O", 0.469, 0.962, 0.4832], ["Sc", 0.8882, 0.3866, 0.9204], ["N", 0.471, 0.7013, 0.817], ["O", 0.6456, 0.1055, 0.4583], ["N", 0.3939, 0.3556, 0.9749], ["Sc", 0.5821, 0.1778, 0.595], ["Sc", 0.3762, 0.9043, 0.5327], ["Sc", 0.6247, 0.6193, 0.9167], ["Sc", 0.5655, 0.0906, 0.683], ["Sc", 0.936, 0.7832, 0.6715], ["Sc", 0.6705, 0.0803, 0.8004], ["O", 0.2846, 0.9289, 0.7995], ["O", 0.7731, 0.9872, 0.5621], ["O", 0.7378, 0.1112, 0.8718], ["O", 0.4036, 0.8465, 0.9815], ["Sc", 0.7311, 0.5847, 0.6033], ["O", 0.7522, 0.512, 0.9497], ["Sc", 0.1048, 0.2204, 0.7622], ["Sc", 0.3736, 0.6262, 0.8641], ["N", 0.8619, 0.3413, 0.7285], ["Sc", 0.129, 0.15, 0.5219], ["N", 0.9507, 0.9947, 0.4955], ["N", 0.7405, 0.7329, 0.8833], ["N", 0.7088, 0.129, 0.6442], ["O", 0.2789, 0.7834, 0.5722], ["O", 0.9634, 0.2064, 0.5493], ["O", 0.3484, 0.4642, 0.7023], ["O", 0.9943, 0.2419, 0.8985], ["Sc", 0.1195, 0.6343, 0.9048], ["Sc", 0.3826, 0.7891, 0.7705], ["Sc", 0.381, 0.1383, 0.849], ["O", 0.207, 0.2706, 0.5646], ["N", 0.2276, 0.1526, 0.7196], ["O", 0.023, 0.7219, 0.9506], ["O", 0.4691, 0.2157, 0.7204], ["N", 0.7718, 0.2928, 0.4852], ["Sc", 0.1261, 0.123, 0.9198], ["O", 0.1213, 0.116, 0.4549], ["Sc", 0.3232, 0.2738, 0.6861], ["O", 0.7101, 0.5062, 0.5437], ["O", 0.9549, 0.4467, 0.583], ["O", 0.9648, 0.2089, 0.6466], ["Sc", 0.8645, 0.0862, 0.6114], ["O", 0.2483, 0.4812, 0.8391], ["Sc", 0.3659, 0.8688, 0.9133], ["O", 0.7699, 0.4219, 0.8746], ["O", 0.6029, 0.4764, 0.7224], ["O", 0.574, 0.1829, 0.9668], ["Sc", 0.0716, 0.3139, 0.6091], ["Sc", 0.8865, 0.3782, 0.5297], ["Sc", 0.4969, 0.5789, 0.6844], ["O", 0.4447, 0.1804, 0.6401], ["O", 0.0452, 0.8229, 0.7852], ["O", 0.7392, 0.7445, 0.5748], ["O", 0.4791, 0.4407, 0.4851], ["O", 0.4991, 0.2544, 0.8794], ["O", 0.8212, 0.8389, 0.7185], ["Sc", 0.1397, 0.8702, 0.8383], ["Sc", 0.8517, 0.5888, 0.8511], ["O", 0.4904, 0.1281, 0.8005], ["Sc", 0.6491, 0.6796, 0.5207], ["O", 0.99, 0.7289, 0.8658], ["O", 0.986, 0.4494, 0.4866], ["O", 0.2014, 0.2155, 0.6405], ["O", 0.8728, 0.871, 0.9743], ["Sc", 0.3323, 0.3744, 0.5314], ["N", 0.5281, 0.7179, 0.7286], ["O", 0.2431, 0.2429, 0.8916], ["O", 0.4383, 0.9483, 0.7245], ["O", 0.1045, 0.7253, 0.6452], ["O", 0.5969, 0.6608, 0.9826], ["O", 0.8527, 0.0287, 0.806], ["O", 0.2791, 0.7964, 0.4894], ["O", 0.5638, 0.5809, 0.6228], ["O", 0.2931, 0.5441, 0.5547], ["O", 0.6151, 0.6162, 0.4577], ["O", 0.9109, 0.3399, 0.9803], ["Sc", 0.8391, 0.1773, 0.7012], ["O", 0.0327, 0.9948, 0.8786], ["O", 0.5674, 0.9051, 0.6533], ["O", 0.4818, 0.4281, 0.7932], ["O", 0.2536, 0.2717, 0.4867], ["O", 0.2584, 0.9694, 0.6412], ["O", 0.0221, 0.6316, 0.7134], ["O", 0.4779, 0.2997, 0.5574], ["O", 0.4873, 0.735, 0.9029], ["Sc", 0.8919, 0.8239, 0.903], ["Sc", 0.9108, 0.1275, 0.8538], ["Sc", 0.9991, 0.4448, 0.7058], ["N", 0.981, 0.9457, 0.6343], ["O", 0.7139, 0.5303, 0.8093], ["Sc", 0.3697, 0.3767, 0.9105], ["Sc", 0.5778, 0.5896, 0.7753], ["Sc", 0.6369, 0.866, 0.7309], ["Sc", 0.5795, 0.8258, 0.8512], ["Sc", 0.1363, 0.8666, 0.6063], ["O", 0.2525, 0.6481, 0.7558], ["O", 0.0863, 0.1592, 0.9784], ["O", 0.4901, 0.0197, 0.5757], ["N", 0.2498, 0.5185, 0.9337], ["Sc", 0.102, 0.0846, 0.675], ["N", 0.136, 0.6226, 0.4643], ["Sc", 0.9239, 0.9426, 0.7589], ["O", 0.6937, 0.2776, 0.8004], ["O", 0.719, 0.2399, 0.5599], ["Sc", 0.5776, 0.3238, 0.7517]]}, "structure_after_r2scan": {"lattice_angstrom": [[11.106, 0.0, 0.0], [0.0, 11.106, 0.0], [0.0, 0.0, 31.844]], "sites_fractional": [["Si", 0.0102, 0.0169, 0.4467], ["Ge", 0.231, 0.2294, 0.433], ["Si", 0.036, 0.5193, 0.4463], ["Ge", 0.2301, 0.7374, 0.4378], ["Si", 0.5291, 0.0139, 0.4383], ["Ge", 0.7344, 0.2375, 0.4326], ["Si", 0.5221, 0.5122, 0.44], ["Ge", 0.7404, 0.7349, 0.4364], ["Si", 0.1186, 0.3795, 0.3943], ["Ge", 0.3836, 0.1175, 0.3937], ["Si", 0.1133, 0.8793, 0.3967], ["Ge", 0.3803, 0.6242, 0.3962], ["Si", 0.6185, 0.3774, 0.3914], ["Ge", 0.8838, 0.1206, 0.3939], ["Si", 0.6231, 0.8724, 0.3924], ["Ge", 0.8878, 0.6159, 0.3968], ["Si", 0.002, 0.2509, 0.3501], ["Ge", 0.2445, 0.9971, 0.3509], ["Si", 0.0007, 0.7496, 0.3514], ["Ge", 0.2493, 0.5005, 0.351], ["Si", 0.4991, 0.2495, 0.3494], ["Ge", 0.7499, 0.9989, 0.35], ["Si", 0.5012, 0.748, 0.35], ["Ge", 0.7513, 0.5011, 0.3503], ["Si", 0.1223, 0.125, 0.3052], ["Ge", 0.3778, 0.375, 0.3052], ["Si", 0.1223, 0.625, 0.3052], ["Ge", 0.3778, 0.875, 0.3052], ["Si", 0.6223, 0.125, 0.3052], ["Ge", 0.8778, 0.375, 0.3052], ["Si", 0.6223, 0.625, 0.3052], ["Ge", 0.8778, 0.875, 0.3052], ["Si", 0.0027, 0.0, 0.2616], ["Ge", 0.2472, 0.25, 0.2616], ["Si", 0.0027, 0.5, 0.2616], ["Ge", 0.2472, 0.75, 0.2616], ["Si", 0.5027, 0.0, 0.2616], ["Ge", 0.7472, 0.25, 0.2616], ["Si", 0.5027, 0.5, 0.2616], ["Ge", 0.7472, 0.75, 0.2616], ["Si", 0.1223, 0.375, 0.218], ["Ge", 0.3778, 0.125, 0.218], ["Si", 0.1223, 0.875, 0.218], ["Ge", 0.3778, 0.625, 0.218], ["Si", 0.6223, 0.375, 0.218], ["Ge", 0.8778, 0.125, 0.218], ["Si", 0.6223, 0.875, 0.218], ["Ge", 0.8778, 0.625, 0.218], ["Si", 0.0027, 0.25, 0.1744], ["Ge", 0.2472, 0.0, 0.1744], ["Si", 0.0027, 0.75, 0.1744], ["Ge", 0.2472, 0.5, 0.1744], ["Si", 0.5027, 0.25, 0.1744], ["Ge", 0.7472, 0.0, 0.1744], ["Si", 0.5027, 0.75, 0.1744], ["Ge", 0.7472, 0.5, 0.1744], ["Si", 0.1223, 0.125, 0.1308], ["Ge", 0.3778, 0.375, 0.1308], ["Si", 0.1223, 0.625, 0.1308], ["Ge", 0.3778, 0.875, 0.1308], ["Si", 0.6223, 0.125, 0.1308], ["Ge", 0.8778, 0.375, 0.1308], ["Si", 0.6223, 0.625, 0.1308], ["Ge", 0.8778, 0.875, 0.1308], ["Si", 0.0023, 0.0011, 0.0858], ["Ge", 0.2472, 0.2493, 0.0856], ["Si", 0.0049, 0.502, 0.0849], ["Ge", 0.2434, 0.7462, 0.0854], ["Si", 0.5046, 0.0014, 0.0874], ["Ge", 0.7472, 0.2493, 0.0859], ["Si", 0.4983, 0.5021, 0.0874], ["Ge", 0.7464, 0.7529, 0.0877], ["Si", 0.1287, 0.3793, 0.0406], ["Ge", 0.3857, 0.1262, 0.0421], ["Si", 0.12, 0.8731, 0.0399], ["Ge", 0.371, 0.6179, 0.0415], ["Si", 0.6148, 0.3768, 0.0436], ["Ge", 0.87, 0.1166, 0.0419], ["Si", 0.631, 0.8857, 0.044], ["Ge", 0.8785, 0.635, 0.0419], ["Si", 0.9979, 0.2503, 0.0044], ["Ge", 0.2822, 0.9702, 0.9988], ["Si", 0.9737, 0.7771, 0.9953], ["Ge", 0.2756, 0.4748, 0.9872], ["Si", 0.4907, 0.2647, 0.9973], ["Ge", 0.7504, 0.9935, 0.9883], ["Si", 0.4998, 0.7574, 0.0081], ["Ge", 0.7174, 0.5331, 0.0028], ["O", 0.251, 0.9978, 0.9447], ["Sc", 0.2875, 0.4632, 0.7755], ["N", 0.3568, 0.6725, 0.6531], ["Sc", 0.3486, 0.0889, 0.7569], ["Sc", 0.1065, 0.36, 0.8569], ["O", 0.6364, 0.9001, 0.7963], ["N", 0.4763, 0.9896, 0.8793], ["Sc", 0.885, 0.8388, 0.5345], ["O", 0.0012, 0.493, 0.8881], ["O", 0.8703, 0.6351, 0.641], ["O", 0.5032, 0.4987, 0.8872], ["O", 0.6879, 0.0726, 0.7328], ["Sc", 0.6195, 0.3497, 0.5208], ["N", 0.9888, 0.0816, 0.7264], ["O", 0.518, 0.7729, 0.5527], ["Sc", 0.3233, 0.0835, 0.6062], ["Sc", 0.0188, 0.5914, 0.6093], ["Sc", 0.193, 0.6822, 0.527], ["Sc", 0.848, 0.3819, 0.7886], ["O", 0.2502, 0.2075, 0.8005], ["N", 0.778, 0.7692, 0.4894], ["Sc", 0.4069, 0.6563, 0.592], ["Sc", 0.0697, 0.6429, 0.7737], ["N", 0.1335, 0.4178, 0.7451], ["O", 0.1004, 0.4598, 0.6478], ["O", 0.9875, 0.2739, 0.8158], ["Sc", 0.6089, 0.391, 0.8467], ["O", 0.2461, 0.0394, 0.5492], ["Sc", 0.4142, 0.8377, 0.6755], ["Sc", 0.5914, 0.1148, 0.9067], ["Sc", 0.6258, 0.8892, 0.5902], ["Sc", 0.2194, 0.5857, 0.6868], ["N", 0.2399, 0.7658, 0.8771], ["Sc", 0.8232, 0.1194, 0.5189], ["O", 0.9458, 0.5392, 0.8007], ["O", 0.039, 0.7281, 0.5603], ["O", 0.471, 0.9601, 0.4795], ["Sc", 0.885, 0.3898, 0.9208], ["N", 0.4688, 0.7037, 0.8165], ["O", 0.6331, 0.1124, 0.4492], ["N", 0.3895, 0.3566, 0.9748], ["Sc", 0.5854, 0.1742, 0.5949], ["Sc", 0.3819, 0.9067, 0.5307], ["Sc", 0.6183, 0.6206, 0.9179], ["Sc", 0.5643, 0.0816, 0.6836], ["Sc", 0.9387, 0.7717, 0.6756], ["Sc", 0.6736, 0.0839, 0.8024], ["O", 0.2861, 0.9406, 0.7988], ["O", 0.7815, 0.9807, 0.5621], ["O", 0.7346, 0.1147, 0.8692], ["O", 0.4033, 0.848, 0.9812], ["Sc", 0.7421, 0.5709, 0.6019], ["O", 0.7477, 0.5115, 0.9492], ["Sc", 0.103, 0.2288, 0.7594], ["Sc", 0.3708, 0.6289, 0.8642], ["N", 0.8723, 0.3351, 0.7284], ["Sc", 0.1401, 0.1651, 0.5232], ["N", 0.9496, 0.9877, 0.4938], ["N", 0.7362, 0.731, 0.8841], ["N", 0.708, 0.1158, 0.6429], ["O", 0.2832, 0.7884, 0.5702], ["O", 0.9645, 0.2054, 0.549], ["O", 0.3515, 0.4546, 0.6973], ["O", 0.9938, 0.2484, 0.8981], ["Sc", 0.1167, 0.6372, 0.9043], ["Sc", 0.3788, 0.7912, 0.7715], ["Sc", 0.3797, 0.1444, 0.8453], ["O", 0.1839, 0.3092, 0.5586], ["N", 0.2249, 0.1581, 0.7154], ["O", 0.0181, 0.7191, 0.9509], ["O", 0.4651, 0.2112, 0.7174], ["N", 0.7722, 0.2816, 0.4847], ["Sc", 0.1283, 0.1288, 0.9188], ["O", 0.119, 0.12, 0.4549], ["Sc", 0.3251, 0.2709, 0.6806], ["O", 0.7112, 0.5002, 0.5402], ["O", 0.9275, 0.4487, 0.5859], ["O", 0.9649, 0.1973, 0.6466], ["Sc", 0.8677, 0.0704, 0.6141], ["O", 0.2356, 0.4926, 0.8373], ["Sc", 0.3649, 0.8726, 0.9128], ["O", 0.7713, 0.4194, 0.8731], ["O", 0.5977, 0.4685, 0.7244], ["O", 0.5679, 0.1876, 0.9643], ["Sc", 0.0674, 0.3089, 0.6093], ["Sc", 0.8796, 0.3795, 0.5304], ["Sc", 0.5003, 0.5671, 0.6823], ["O", 0.45, 0.1744, 0.6388], ["O", 0.0501, 0.8214, 0.7858], ["O", 0.7467, 0.7347, 0.5727], ["O", 0.4834, 0.4423, 0.4829], ["O", 0.4976, 0.2556, 0.8776], ["O", 0.822, 0.8365, 0.7207], ["Sc", 0.1416, 0.8786, 0.8379], ["Sc", 0.8484, 0.5889, 0.8508], ["O", 0.4925, 0.1417, 0.7971], ["Sc", 0.6524, 0.6744, 0.5211], ["O", 0.9841, 0.7301, 0.8663], ["O", 0.9796, 0.4509, 0.486], ["O", 0.2039, 0.2005, 0.6323], ["O", 0.8722, 0.8702, 0.9751], ["Sc", 0.3327, 0.3795, 0.5314], ["N", 0.5194, 0.7203, 0.7254], ["O", 0.2424, 0.2468, 0.8882], ["O", 0.4482, 0.953, 0.7249], ["O", 0.1066, 0.7101, 0.6468], ["O", 0.5947, 0.6624, 0.983], ["O", 0.8559, 0.0386, 0.8043], ["O", 0.2801, 0.7984, 0.4874], ["O", 0.5731, 0.5743, 0.6206], ["O", 0.3038, 0.552, 0.5516], ["O", 0.6174, 0.6193, 0.4547], ["O", 0.9077, 0.3401, 0.9801], ["Sc", 0.8413, 0.1716, 0.7025], ["O", 0.0444, 0.0087, 0.8751], ["O", 0.5655, 0.896, 0.65], ["O", 0.4739, 0.4291, 0.7947], ["O", 0.2658, 0.2695, 0.4851], ["O", 0.2664, 0.9507, 0.6443], ["O", 0.0177, 0.635, 0.7152], ["O", 0.4778, 0.3, 0.5561], ["O", 0.4837, 0.7372, 0.9027], ["Sc", 0.8857, 0.8163, 0.9057], ["Sc", 0.9132, 0.1328, 0.8532], ["Sc", 0.995, 0.4507, 0.7054], ["N", 0.9873, 0.9334, 0.636], ["O", 0.7073, 0.5332, 0.8094], ["Sc", 0.3698, 0.3758, 0.9108], ["Sc", 0.5708, 0.5861, 0.7745], ["Sc", 0.6424, 0.868, 0.7349], ["Sc", 0.5775, 0.8261, 0.8519], ["Sc", 0.1412, 0.8488, 0.6109], ["O", 0.2562, 0.6465, 0.7544], ["O", 0.0834, 0.1616, 0.9772], ["O", 0.4963, 0.0152, 0.5738], ["N", 0.2483, 0.5184, 0.9321], ["Sc", 0.102, 0.0784, 0.674], ["N", 0.1359, 0.6227, 0.4628], ["Sc", 0.9276, 0.9409, 0.7601], ["O", 0.6919, 0.2807, 0.799], ["O", 0.7204, 0.2408, 0.5595], ["Sc", 0.5611, 0.3147, 0.7551]]}, "definitions": "The barrier for holes is the channel's valence edge less the insulator's, and that for electrons is the insulator's conduction edge less the channel's. By our own rule, the glass's valence edge passes over one filled level for every 20 anions, which in oxides usually puts it 0.2 to 0.7 eV under the highest, and with nitrogen can put it further. Its conduction edge passes over up to as many empty levels that are spread over fewer than ten atoms.", "run_times": ["r²SCAN and HSE06 on the channel's crystal in our DFT code (8 atoms): 40 s on 16 vCPUs (AMD EPYC).", "melt, quench and vibrations of the glass with PET-MAD, 6 runs (111 atoms): 2,150 to 3,052 s each on 4 vCPUs (AMD EPYC).", "r²SCAN relaxation of the glass in our DFT code, 6 runs (111 atoms): 110 to 564 s each on 16 vCPUs (AMD EPYC).", "levels of the glass in our DFT code, once with HSE06 and twice with dielectric-dependent PBE0, 6 runs (111 atoms): 247 to 531 s each on 16 vCPUs (AMD EPYC).", "melt and quench of the insulator on the channel with PET-MAD, 10 runs (230 atoms): 503 to 1,784 s each on 16 vCPUs (AMD EPYC, Intel Xeon).", "r²SCAN relaxation of the stack in our DFT code, 10 runs (230 atoms): 162 to 500 s each on 16 vCPUs (AMD EPYC, Intel Xeon)."]}